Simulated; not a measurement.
{"formula": "Sn2OF2", "space_group": "P2_1/m", "property": "orbital make-up of the electronic states", "method": {"name": "r²SCAN+rVV10, with Löwdin's projections of the states", "program": "our DFT code", "known_error": "In our tests on 61 crystals, our DFT code and VASP agreed within 0.05 eV on a centre and 1 point on a share nine times in ten, but another choice of orbitals often changes a share by 10 to 60% of itself, and typically moves a centre by 0.1 eV, or by 0.3 for an early metal's d and 0.7 for a metal's p."}, "notes": ["Our DFT code projects the states on free atoms' orbitals, made orthogonal by Löwdin's method, and our own script averages over energy, so counts and shares are approximate.", "A shell's centre is the mean energy of the middle 80% of its filled states, over all its element's atoms, and its marks are the means around their 10% and 90% points. Its count includes its share of the bonds, so a formally empty shell has one too.", "What a shell has below the lowest energy that is counted, as in the 2s bands of N, O and F, is left out, so its count can be short.", "Energies are from the valence-band top, and states are counted down to −12 eV, or −17 for Sn 5s. A shell may have gaps between its marks, so its centre is a mean and needn't be a level. Weight in a distant band can pull a mark far out, and the centre too.", "The shares of the highest filled and the lowest empty state are means over any states that are degenerate with them. Those within 0.3 eV can differ, since a flatter band nearby can outweigh that state.", "The rest of the states lies in shells that aren't named, such as most elements' outer s, or in no orbital, as between the atoms.", "These states are calculated without spin–orbit coupling, which would split Sn 5p.", "The remaining notes are on the crystal's structure and ground state.", "The gap in r²SCAN+rVV10 is typically 20 to 30% too narrow, by our tests."], "caution": "The crystal's structure or ground state is in some doubt; see the notes after the results.", "values": {"filled_shells": {"Sn 5s": {"electrons_per_atom": 1.6, "centre_eV": -4.85, "lower_mark_eV": -8.7, "upper_mark_eV": -1.2}, "Sn 5p": {"electrons_per_atom": 1.1, "centre_eV": -4.01, "lower_mark_eV": -6.9, "upper_mark_eV": -1.4}, "O 2p": {"electrons_per_atom": 5.0, "centre_eV": -4.16, "lower_mark_eV": -7.3, "upper_mark_eV": -1.9}, "F 2p": {"electrons_per_atom": 5.6, "centre_eV": -5.55, "lower_mark_eV": -8.1, "upper_mark_eV": -3.8}}, "shares_within_0.3_eV_of_the_valence_band_top_percent": {"Sn 5s": 46, "O 2p": 23, "Sn 5p": 18, "F 2p": 10, "the rest": 3}, "shares_within_0.3_eV_of_the_conduction_band_bottom_percent": {"Sn 5p": 72, "Sn 5s": 7, "F 2p": 5, "O 2p": 2, "the rest": 14}, "shares_of_the_highest_filled_state_percent": {"Sn 5s": 49, "O 2p": 23, "Sn 5p": 15, "F 2p": 11, "the rest": 3}, "shares_of_the_lowest_empty_state_percent": {"Sn 5p": 72, "F 2p": 6, "Sn 5s": 5, "O 2p": 1, "the rest": 15}}, "structure": {"cell": {"a": 4.896, "b": 4.091, "c": 8.774, "beta": 96.66}, "sites": [["Sn", "2e", 0.1762, 0.25, 0.1731], ["Sn", "2e", 0.2509, 0.25, 0.5917], ["O", "2e", 0.9555, 0.25, 0.3955], ["F", "2e", 0.8081, 0.25, 0.0396], ["F", "2e", 1.0003, 0.25, 0.7775]], "relaxed_in": "r²SCAN+rVV10", "starting_structure": "a calculated one from the Alexandria database"}, "ground_state": {"method": "r²SCAN+rVV10", "program": "our DFT code", "energy_above_hull_meV_per_atom": 65, "magnetic_order": "none"}, "notes_on_the_results": {"notes": ["The remaining notes are on the crystal's structure and ground state.", "Another structure of this formula, a measured one (COD 2106752) in space group C2/m, lies 50 meV per atom below the crystal."]}, "run_times": {"this_property": ["Our DFT code, r²SCAN+rVV10 single point with density of states (10 atoms, 90 k-points, 1,176-point k-mesh for the density of states): 27 s on 16 vCPUs (Intel Xeon)."]}}